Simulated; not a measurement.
{"formula": "NaNpO2(CO3)", "space_group": "Pmn2_1", "property": "phonon spectrum", "method": {"name": "harmonic phonons by finite displacements in r²SCAN", "program": "The DFT code for the forces and phonopy 4.13 for the interpolation, with our own scripts for the force constants and sums", "known_error": "In our tests of r²SCAN on magnetic insulators, mostly with a U, the highest optical frequency at Γ, without any longitudinal shift, was typically 1% from the measured one and at worst 35% (17 crystals), and the entropy, which lacks the spins' part, up to 22% too low (4)."}, "notes": ["The force constants are from frozen waves at 8 distinct wavevectors, on a superlattice that is at least 8 Å across.", "The LO–TO splitting is from Born charges and ε∞ found by perturbation theory with PBEsol+U, on the crystal as relaxed in PBEsol+U, with a U of 4 eV on Np, so the longitudinal modes and the highest frequency are less sure than the rest.", "The optical frequencies at Γ are without the shift of the longitudinal modes.", "On a superlattice under 10 Å across the displacements may be off by 5% or more, since it has few of the long waves on which they rest.", "The sums over the modes are given whether or not the crystal survives to each temperature, and leave out anharmonicity, thermal expansion and the spins' part.", "An instability between the calculated wavevectors could be missed, as could a weak one to a uniform strain.", "The Debye temperature is that of a Debye spectrum with the same mean frequency, and can lie far from the usual one, which rests on the sound waves.", "The dispersion's lines are in the reciprocal axes of the conventional cell, and run from Γ up to the wave that doubles the primitive cell. A point with * is interpolated, which is least sure for the lowest branches, and can make a real mode imaginary. At ζ = 0 the longitudinal modes have their shift for that direction. On a superlattice under 10 Å across, a low mode with * can be off by half or more, as one was in our test of HfVGe. Here the interpolation may well make the lowest modes too soft.", "Wavevectors q are in the reciprocal axes of the conventional cell.", "The vibrations are calculated without spin–orbit coupling, which can shift them with such heavy atoms.", "We haven't tested the vibrations of any compound of Np, Pu, Am or Cm against measurement.", "The remaining notes are on the crystal's structure and ground state.", "A partly filled 5f shell has several states in r²SCAN, and a calculation can end in one that is up to 0.1 eV per atom above the lowest, with another gap and another ranking of the magnetic orders.", "The ground state's moments on neptunium are the spins alone, without the orbital moments that spin–orbit coupling brings. The real moments on neptunium, and their order, may be quite different, or they may vanish.", "r²SCAN puts the filled 5f levels of neptunium too high and the empty ones too low, so the real gap may be much wider than r²SCAN's, as it was by 1.5 to 2 eV in our tests of three dioxides.", "r²SCAN can choose the wrong magnetic order, or give one to a crystal that really has none."], "caution": "Some of these results are doubtful; see the notes after them.", "structure": {"cell": {"a": 4.89, "b": 4.385, "c": 10.602}, "sites": [["Na", "2a", 0, 0.2786, 0], ["Np", "2a", 0, 0.7662, 0.2551], ["C", "2a", 0, 0.85, 0.7518], ["O", "2a", 0, 0.1387, 0.7801], ["O", "2a", 0, 0.742, 0.4267], ["O", "2a", 0, 0.7802, 0.0819], ["O", "4b", 0.2322, 0.723, 0.7382]], "relaxed_in": "r²SCAN", "starting_structure": "a calculated one from the Materials Project"}, "values": {"has_imaginary_modes": false, "highest_frequency_cm-1": 1612, "optical_frequencies_at_gamma_cm-1": [25, 36, 51, 81, 90, 124, 126, 129, 140, 146, 160, 174, 180, 194, 197, 205, 208, 212, 225, 226, 228, 233, 239, 272, 284, 315, 316, 324, 325, 689, 690, 752, 752, 758, 778, 785, 818, 830, 871, 1110, 1110, 1407, 1410, 1508, 1508], "highest_longitudinal_frequency_at_gamma_cm-1": 1608, "frequencies_at_zone_boundary_cm-1": {"q = (0, 0, 1/2)": [16, 16, 23, 23, 36, 36, 86, 86, 125, 125, 142, 142, 152, 152, 176, 176, 201, 201, 208, 208, 218, 218, 228, 228, 239, 239, 279, 279, 316, 316, 324, 324, 690, 690, 752, 752, 768, 768, 825, 825, 878, 878, 1110, 1110, 1410, 1410, 1508, 1508], "q = (0, 1/2, 0)": [46, 55, 61, 67, 71, 72, 91, 94, 109, 114, 158, 163, 177, 184, 187, 188, 194, 200, 215, 216, 216, 222, 236, 246, 275, 277, 277, 284, 298, 299, 328, 335, 670, 670, 740, 743, 749, 749, 800, 805, 831, 839, 1114, 1114, 1466, 1477, 1513, 1513], "q = (1/2, 0, 0)": [47, 47, 61, 61, 77, 77, 104, 104, 124, 124, 138, 138, 160, 160, 181, 181, 198, 198, 212, 212, 215, 215, 244, 244, 279, 279, 301, 301, 324, 324, 358, 358, 684, 684, 732, 732, 776, 776, 807, 807, 836, 836, 1102, 1102, 1390, 1390, 1605, 1605], "q = (1/2, 0, 1/2)": [47, 47, 62, 62, 75, 75, 102, 102, 124, 124, 140, 140, 161, 161, 180, 180, 197, 197, 214, 214, 215, 215, 244, 244, 280, 280, 299, 299, 324, 324, 357, 357, 684, 684, 730, 730, 776, 776, 816, 816, 830, 830, 1102, 1102, 1390, 1390, 1604, 1604], "q = (0, 1/2, 1/2)": [58, 58, 64, 64, 65, 65, 93, 93, 111, 111, 160, 160, 185, 185, 185, 185, 194, 194, 216, 216, 220, 220, 241, 241, 276, 276, 282, 282, 298, 298, 329, 329, 670, 670, 740, 740, 749, 749, 808, 808, 832, 832, 1114, 1114, 1471, 1471, 1513, 1513], "q = (1/2, 1/2, 0)": [60, 60, 84, 84, 90, 90, 102, 102, 106, 106, 125, 125, 130, 130, 191, 191, 211, 211, 230, 230, 247, 247, 250, 250, 281, 281, 288, 288, 329, 329, 331, 331, 665, 665, 720, 720, 792, 792, 801, 801, 832, 832, 1103, 1103, 1426, 1426, 1541, 1541], "q = (1/2, 1/2, 1/2)": [60, 60, 88, 88, 91, 91, 95, 95, 108, 108, 122, 122, 135, 135, 190, 190, 210, 210, 233, 233, 246, 246, 248, 248, 282, 282, 289, 289, 329, 329, 331, 331, 665, 665, 719, 719, 792, 792, 805, 805, 830, 830, 1103, 1103, 1426, 1426, 1540, 1540]}, "dispersion_cm-1": {"(ζ, 0, 0)": {"ζ = 0": [0, 0, 0, 25, 36, 51, 90, 95, 124, 129, 130, 140, 146, 160, 174, 180, 194, 197, 205, 212, 225, 225, 226, 229, 233, 239, 284, 292, 315, 323, 325, 367, 689, 690, 752, 757, 758, 778, 785, 818, 830, 871, 1110, 1110, 1407, 1410, 1508, 1608], "ζ = 1/4*": [26, 44, 47, 58, 78, 90, 93, 102, 105, 111, 134, 147, 147, 170, 173, 184, 193, 195, 211, 213, 219, 226, 233, 241, 252, 255, 293, 298, 323, 325, 334, 366, 687, 687, 738, 748, 767, 775, 791, 816, 831, 855, 1104, 1106, 1399, 1399, 1558, 1612], "ζ = 1/2": [47, 47, 61, 61, 77, 77, 104, 104, 124, 124, 138, 138, 160, 160, 181, 181, 198, 198, 212, 212, 215, 215, 244, 244, 279, 279, 301, 301, 324, 324, 358, 358, 684, 684, 732, 732, 776, 776, 807, 807, 836, 836, 1102, 1102, 1390, 1390, 1605, 1605]}, "(0, ζ, 0)": {"ζ = 0": [0, 0, 0, 25, 36, 51, 81, 90, 124, 126, 129, 140, 146, 160, 180, 180, 194, 202, 205, 208, 212, 226, 228, 233, 237, 270, 272, 284, 315, 316, 325, 357, 689, 693, 752, 752, 757, 779, 785, 818, 830, 871, 1110, 1110, 1407, 1470, 1507, 1508], "ζ = 1/4*": [33, 36, 48, 52, 83, 84, 85, 91, 102, 111, 138, 141, 168, 177, 180, 196, 196, 206, 210, 212, 215, 216, 229, 234, 257, 273, 277, 282, 306, 308, 326, 349, 679, 681, 750, 751, 751, 755, 788, 816, 830, 853, 1110, 1113, 1441, 1474, 1510, 1511], "ζ = 1/2": [46, 55, 61, 67, 71, 72, 91, 94, 109, 114, 158, 163, 177, 184, 187, 188, 194, 200, 215, 216, 216, 222, 236, 246, 275, 277, 277, 284, 298, 299, 328, 335, 670, 670, 740, 743, 749, 749, 800, 805, 831, 839, 1114, 1114, 1466, 1477, 1513, 1513]}, "(0, 0, ζ)": {"ζ = 0": [0, 0, 0, 25, 36, 51, 81, 90, 124, 126, 135, 145, 146, 160, 174, 180, 197, 204, 205, 208, 212, 225, 228, 231, 239, 240, 272, 284, 315, 316, 323, 325, 689, 690, 752, 752, 761, 778, 818, 829, 871, 880, 1110, 1110, 1409, 1410, 1507, 1508], "ζ = 1/4*": [8, 12, 18, 23, 33, 47, 82, 89, 124, 126, 138, 145, 147, 158, 174, 179, 198, 203, 206, 208, 213, 225, 226, 230, 239, 239, 274, 283, 315, 316, 324, 325, 690, 690, 752, 752, 763, 775, 821, 828, 873, 880, 1110, 1110, 1409, 1410, 1508, 1508], "ζ = 1/2": [16, 16, 23, 23, 36, 36, 86, 86, 125, 125, 142, 142, 152, 152, 176, 176, 201, 201, 208, 208, 218, 218, 228, 228, 239, 239, 279, 279, 316, 316, 324, 324, 690, 690, 752, 752, 768, 768, 825, 825, 878, 878, 1110, 1110, 1410, 1410, 1508, 1508]}}, "density_of_states": {"bin_width_cm-1": 100, "percent_of_modes": [15, 19, 24, 8, 0, 0, 4, 9, 8, 0, 0, 4, 0, 1, 4, 4, 0]}, "mean_frequency_cm-1": 454, "mean_frequency_by_element_cm-1": {"Na": 158, "Np": 135, "C": 1012, "O": 465}, "debye_temperature_of_the_mean_frequency_K": 870, "widest_gap_cm-1": 298, "branch_groups": [{"branches": 32, "range_cm-1": [0, 367], "kinetic_energy_percent": {"O": 59, "Na": 19, "Np": 18}}, {"branches": 2, "range_cm-1": [665, 693], "kinetic_energy_percent": {"O": 92}}, {"branches": 8, "range_cm-1": [719, 880], "kinetic_energy_percent": {"O": 75, "C": 22}}, {"branches": 2, "range_cm-1": [1102, 1114], "kinetic_energy_percent": {"O": 99}}, {"branches": 2, "range_cm-1": [1390, 1477], "kinetic_energy_percent": {"C": 71, "O": 29}}, {"branches": 2, "range_cm-1": [1507, 1612], "kinetic_energy_percent": {"C": 73, "O": 27}}], "zero_point_energy_meV_per_atom": 84.4, "vibrational_free_energy_meV_per_atom": {"50 K": 84, "100 K": 81, "200 K": 69, "298 K": 49, "600 K": -44, "1000 K": -219}, "vibrational_entropy_J_per_K_mol_atoms": {"50 K": 2.6, "100 K": 7.4, "200 K": 15.9, "298 K": 22.3, "600 K": 36.1, "1000 K": 47.7}, "isochoric_heat_capacity_J_per_K_mol_atoms": {"50 K": 4.5, "100 K": 9.6, "200 K": 14.7, "298 K": 17.5, "600 K": 21.6, "1000 K": 23.5}, "isochoric_specific_heat_at_298_K_J_per_g_K": 0.397, "mean_on_site_force_constant_N_per_m": {"Na": 40, "Np": 609, "C": 908, "O": 328}, "rms_displacement_along_one_axis_at_298_K_Å": null, "rms_displacement_along_one_axis_at_0_K_Å": null, "rms_displacement_by_axis_at_298_K_Å": null}, "ground_state": {"method": "r²SCAN", "program": "dft", "energy_above_hull_meV_per_atom": 0, "magnetic_order": "ferromagnetic", "kind_of_order_is_decided_in_this_method": false}, "notes_on_the_results": {"notes": ["The zone's boundary is listed only where a wave doubles the cell. The softest mode there has 68% of its kinetic energy on Np and 22% on O, and moves the atoms mostly along a.", "Every element moves unusually far, at least in one direction, so the interpolation may have made a sound branch too soft. So the displacements are unsettled and may be far off, and the sums at 50 to 200 K are less sure than the rest.", "The forces are those of its calculated ferromagnetic order at 0 K.", "The remaining notes are on the crystal's structure and ground state.", "The magnetic order is undecided, since the lowest states are too close to rank with confidence."]}, "run_times": {"this_property": ["r²SCAN single point (16 atoms, 128 k-points, spin-polarised): 1.7 min on 4 vCPUs (AMD EPYC).", "r²SCAN single point, 123 runs (spin-polarised): from 64 s (16 atoms, 128 k-points) to 4.4 min (32 atoms, 64 k-points) on 16 vCPUs, summing to 5.9 h.", "PBEsol+U single point, 5 runs (16 atoms, spin-polarised): from 13 s (24 k-points, light settings) to 86 s (168 k-points) on 4 vCPUs, summing to 3.0 min.", "PBEsol+U single point (16 atoms, 48 k-points, spin-polarised): 25 s on 16 vCPUs (AMD EPYC).", "PBEsol+U search for the lowest filling of the orbitals, 2 runs (16 atoms, 18 k-points, spin-polarised, light settings): 13 to 46 s each on 4 vCPUs (Intel Xeon).", "PBEsol+U relaxation (16 atoms, 48 k-points, spin-polarised, 9 steps): 3.1 min on 4 vCPUs (Intel Xeon).", "PBEsol+U single point with band energies (16 atoms, 168 k-points, bands at 85 k-points, spin-polarised): 31 s on 16 vCPUs (AMD EPYC).", "PBEsol+U single point with band energies (16 atoms, 168 k-points, bands at 4 k-points, spin-polarised): 85 s on 4 vCPUs (Intel Xeon).", "PBEsol+U DFPT permittivity and Born charges with their ground state (16 atoms, 48 k-points, spin-polarised): 3.0 min on 16 vCPUs (AMD EPYC).", "phonopy, phonon spectrum and thermal properties from given force constants (16 atoms): 3 s on 4 vCPUs (AMD EPYC).", "phonopy, phonon density of states from given force constants (16 atoms): 3 s on 4 vCPUs (AMD EPYC).", "phonopy, phonon dispersion from given force constants (16 atoms): 2 s on 4 vCPUs (AMD EPYC).", "Together these used 96 vCPU-hours."]}}